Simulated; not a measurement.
{"material": "AlN with Ca on 16.7% of the cation sites and Si on 16.7% of the cation sites, stress-free", "series": ["AlN with 8 X on cation sites and 8 Si on cation sites, in a cell of 48 formula units, stress-free: the element X changes", "AlN with 8 Ca on cation sites and 8 X on cation sites, in a cell of 48 formula units, stress-free: the element X changes", "AlN with n Ca on cation sites and n Si on cation sites, in a cell of 48 formula units, stress-free: the number n changes"], "method": "Plane-wave PAW DFT in our DFT code, with static nuclei, in a neutral periodic cell of 48 formula units, Al32Ca8Si8N48. Structures were searched with the learned potential PET-MAD, which also proposed the steps, and relaxed on r²SCAN+rVV10's forces at the k-point (¼, ¼, ¼). Values in r²SCAN, PBEsol and LDA are each relaxed again in that functional, on its own lattice, and HSE06's are single points on the r²SCAN+rVV10 structures. Energies, gaps and charges are taken on four k-points that include Γ, after a search for lower electronic states, which also tries spin in the main method, and in the others if the gap is narrow. A gap is between the last filled and the first empty level there, a defect's included. The smooth cutoff is centred at 570 eV, or 510 eV in HSE06. The cell's size and c/a are free, and it keeps its hexagonal or cubic shape. The cations are in one fixed quasi-random arrangement. Coordinations are Hoppe's effective ones, with their weighted bond lengths. The layered structure is the wurtzite's own cell, relaxed with each column's mean buckling held at zero, so it needn't be a minimum. Rock salt and zinc blende have a quasi-random arrangement of their own. Two cells' levels are lined up by the mean electrostatic potential at their N atoms. There is no vibrational, surface or interface energy.", "known_errors": ["The checks against measurements give mean differences, for r²SCAN+rVV10 unless another method is named. Our marks were set beforehand. A value's is in brackets, and changes between compositions or stresses have to be within 50% of their size, with 80% going the right way.", "The lattice constant a, against AlScN and GaScN films: 0.8% off on 13 values (mark 1%); the changes are 31% off; 9 of 9 go the right way. This met our marks.", "The ratio c/a, against AlScN, AlBN, GaScN and ZnMgO films: 0.9% off on 20 values (mark 1.5%); the changes are 33% off; 12 of 12 go the right way. This met our marks.", "The HSE06 gap, against AlScN, AlBN, AlYN and ZnMgO films: 12% off on 13 values (mark 10%); the changes are 39% off; 7 of 8 go the right way. This missed our marks.", "The dopant's share past which rock salt is lower than wurtzite, against where it first appears in films: 33% off on 4 values (mark 25%). This missed our marks. It's 49% against 35 to 40% in AlScN, 37% against 58% in ZnMgO, and 19% against 30% in AlCrN.", "Other dopants weren't checked, nor the effects of vacancies or strain.", "VASP's r²SCAN+rVV10 differs by 1% on 7 energies (of 339 meV per formula unit on average).", "In undoped crystals, on 33 energies (of 350 meV per formula unit on average), the differences from the RPA are 3% for r²SCAN+rVV10, 5% for r²SCAN, 9% for PBEsol, 6% for LDA and 4% for HSE06.", "A doped cell's stress-free phases are searched twice, the second time harder. So a lower form may remain.", "Another quasi-random arrangement of the dopants changed 36 energies between phases by 5% on average, and 27 meV per formula unit at most."], "energy_over_the_wurtzite_phase_meV_per_formula_unit": {"layered hexagonal (held flat)": {"r²SCAN+rVV10": 318.7, "r²SCAN": 329.3, "PBEsol": 263.8, "LDA": 259.5, "HSE06": 317.8, "methods_agree_on_the_sign": "yes"}, "rock salt": {"r²SCAN+rVV10": 416.8, "r²SCAN": 446.7, "PBEsol": 328.7, "LDA": 319.2, "HSE06": 418.7, "methods_agree_on_the_sign": "yes"}, "zinc blende": {"r²SCAN+rVV10": 64.3, "r²SCAN": 64.4, "PBEsol": 58.6, "LDA": 59.7, "HSE06": 66.4, "methods_agree_on_the_sign": "yes"}}, "lowest_of_these": {"r²SCAN+rVV10": "wurtzite", "r²SCAN": "wurtzite", "PBEsol": "wurtzite", "LDA": "wurtzite", "HSE06": "wurtzite"}, "changes": {"from": "AlN, stress-free", "the layered hexagonal (held flat) phase's energy over the wurtzite phase's, in meV per formula unit": {"r²SCAN+rVV10": 101.3, "r²SCAN": 101.9, "PBEsol": 79.1, "LDA": 78.3, "HSE06": 101.9, "methods_agree_on_the_sign": "yes"}, "the rock salt phase's energy over the wurtzite phase's, in meV per formula unit": {"r²SCAN+rVV10": 115.9, "r²SCAN": 104.5, "PBEsol": 120.0, "LDA": 125.2, "HSE06": 128.3, "methods_agree_on_the_sign": "yes"}, "the zinc blende phase's energy over the wurtzite phase's, in meV per formula unit": {"r²SCAN+rVV10": 16.4, "r²SCAN": 16.1, "PBEsol": 14.1, "LDA": 14.6, "HSE06": 14.1, "methods_agree_on_the_sign": "yes"}, "the wurtzite phase's gap, in eV": {"r²SCAN+rVV10": -1.97, "r²SCAN": -1.98, "PBEsol": -1.75, "LDA": -1.85, "HSE06": -1.95, "methods_agree_on_the_sign": "yes"}, "the wurtzite phase's last filled and first empty levels, in eV": {"HSE06": [1.19, -0.76]}}, "phases": {"wurtzite": {"search": "PET-MAD relaxed 51 starts, of which 50 kept this phase, and r²SCAN+rVV10 refined 2.", "r²SCAN+rVV10": {"a_A": 3.181, "c_A": 5.078, "c_over_a": 1.596, "mean_u": 0.3833, "least_and_most_buckling_of_a_column_A": [0.18, 0.76], "volume_per_cation_site_A3": 22.24, "by_element": {"Al": {"coordination": 3.8, "bond_A": 1.893, "bader_charge_e": 2.49}, "Ca": {"coordination": 4.0, "bond_A": 2.254, "bader_charge_e": 1.43}, "Si": {"coordination": 3.8, "bond_A": 1.772, "bader_charge_e": 3.12}, "N": {"coordination": 3.3, "bond_A": 1.869, "bader_charge_e": -2.42}}}, "r²SCAN": {"a_A": 3.185, "c_A": 5.087}, "PBEsol": {"a_A": 3.187, "c_A": 5.08}, "LDA": {"a_A": 3.162, "c_A": 5.036}, "gap_eV": {"r²SCAN+rVV10": 2.92, "r²SCAN": 2.92, "PBEsol": 2.36, "LDA": 2.57, "HSE06": 3.68}}, "layered hexagonal (held flat)": {"r²SCAN+rVV10": {"a_A": 3.367, "c_A": 4.288, "c_over_a": 1.273, "mean_u": 0.5, "least_and_most_buckling_of_a_column_A": [0.0, 0.0], "volume_per_cation_site_A3": 21.05, "by_element": {"Al": {"coordination": 4.3, "bond_A": 1.951, "bader_charge_e": 2.51}, "Ca": {"coordination": 4.8, "bond_A": 2.228, "bader_charge_e": 1.39}, "Si": {"coordination": 3.9, "bond_A": 1.82, "bader_charge_e": 3.09}, "N": {"coordination": 3.8, "bond_A": 1.932, "bader_charge_e": -2.42}}}, "r²SCAN": {"a_A": 3.371, "c_A": 4.298}, "PBEsol": {"a_A": 3.38, "c_A": 4.27}, "LDA": {"a_A": 3.354, "c_A": 4.226}, "gap_eV": {"r²SCAN+rVV10": 2.63, "r²SCAN": 2.65, "PBEsol": 2.02, "LDA": 2.18, "HSE06": 3.43}, "last_filled_and_first_empty_levels'_shifts_from_the_wurtzite_phase_eV": {"HSE06": [0.4, 0.14]}}, "rock salt": {"search": "PET-MAD relaxed 51 starts, of which 51 kept this phase, and r²SCAN+rVV10 refined 2.", "r²SCAN+rVV10": {"a_A": 4.249, "volume_per_cation_site_A3": 19.18, "by_element": {"Al": {"coordination": 5.0, "bond_A": 2.009, "bader_charge_e": 2.51}, "Si": {"coordination": 4.1, "bond_A": 1.792, "bader_charge_e": 3.11}, "Ca": {"coordination": 5.8, "bond_A": 2.339, "bader_charge_e": 1.42}, "N": {"coordination": 4.0, "bond_A": 1.957, "bader_charge_e": -2.43}}}, "r²SCAN": {"a_A": 4.268}, "PBEsol": {"a_A": 4.218}, "LDA": {"a_A": 4.173}, "gap_eV": {"r²SCAN+rVV10": 3.21, "r²SCAN": 3.22, "PBEsol": 2.65, "LDA": 2.69, "HSE06": 4.04}, "last_filled_and_first_empty_levels'_shifts_from_the_wurtzite_phase_eV": {"HSE06": [-0.05, 0.31]}}, "zinc blende": {"search": "PET-MAD relaxed 51 starts, of which 51 kept this phase, and r²SCAN+rVV10 refined 2.", "r²SCAN+rVV10": {"a_A": 4.466, "volume_per_cation_site_A3": 22.28, "by_element": {"Al": {"coordination": 3.8, "bond_A": 1.897, "bader_charge_e": 2.48}, "Si": {"coordination": 3.9, "bond_A": 1.779, "bader_charge_e": 3.11}, "Ca": {"coordination": 4.0, "bond_A": 2.234, "bader_charge_e": 1.42}, "N": {"coordination": 3.4, "bond_A": 1.875, "bader_charge_e": -2.41}}}, "r²SCAN": {"a_A": 4.473}, "PBEsol": {"a_A": 4.474}, "LDA": {"a_A": 4.437}, "gap_eV": {"r²SCAN+rVV10": 2.71, "r²SCAN": 2.75, "PBEsol": 2.17, "LDA": 2.18, "HSE06": 3.44}, "last_filled_and_first_empty_levels'_shifts_from_the_wurtzite_phase_eV": {"HSE06": [-0.15, -0.39]}}}, "r²SCAN+rVV10_structure_of_the_wurtzite_phase": {"cell_A": [[9.542, 0.0, 0.0], [0.0, 11.018, 0.0], [0.0, 0.0, 10.156]], "fractional_positions": {"Al": "0.9970 0.9989 0.9995; 0.1738 0.2461 0.0022; 0.0029 0.1568 0.2480; 0.9983 0.9980 0.4995; 0.1653 0.2570 0.5023; 0.9997 0.1690 0.7483; 0.1627 0.4198 0.7377; 0.9866 0.6668 0.2526; 0.1626 0.9124 0.2494; 0.0003 0.5010 0.5060; 0.9980 0.6641 0.7471; 0.1521 0.9061 0.7499; 0.3335 0.1592 0.2519; 0.4996 0.4213 0.2479; 0.5019 0.2575 0.4936; 0.3289 0.5030 0.0189; 0.4995 0.7305 0.0033; 0.5098 0.9172 0.2589; 0.5147 0.7507 0.4952; 0.5156 0.9021 0.7493; 0.8413 0.2583 0.9948; 0.6700 0.1683 0.2550; 0.6692 0.0037 0.5021; 0.8374 0.2477 0.4987; 0.6700 0.1774 0.7418; 0.8411 0.4175 0.7445; 0.6700 0.4947 0.0080; 0.8272 0.9178 0.2626; 0.6694 0.4995 0.4975; 0.8313 0.7533 0.5091; 0.6746 0.6618 0.7443; 0.8371 0.9277 0.7441", "Ca": "0.1586 0.4058 0.2429; 0.3335 0.9869 0.9849; 0.3312 0.9941 0.4966; 0.3382 0.1599 0.7396; 0.5085 0.4231 0.7633; 0.3367 0.6926 0.7518; 0.6566 0.0186 0.9901; 0.8218 0.7592 0.9826", "Si": "0.0006 0.4987 0.9996; 0.1636 0.7361 0.0065; 0.1461 0.7481 0.4962; 0.5019 0.2645 0.0132; 0.3340 0.6644 0.2546; 0.3248 0.4983 0.5049; 0.8324 0.4190 0.2489; 0.6702 0.6654 0.2604", "N": "0.9937 0.9910 0.1907; 0.1667 0.2152 0.1805; 0.0022 0.1652 0.4356; 0.1685 0.4273 0.4584; 0.0070 0.0066 0.6841; 0.1440 0.2623 0.6848; 0.0072 0.1689 0.9396; 0.1584 0.4196 0.9626; 0.9646 0.5098 0.1743; 0.1685 0.7376 0.1897; 0.9985 0.6629 0.4396; 0.1366 0.8899 0.4292; 0.9994 0.5031 0.6913; 0.1332 0.7546 0.6628; 0.0269 0.6452 0.9405; 0.1346 0.8785 0.9432; 0.3362 0.9878 0.2219; 0.5061 0.2515 0.1932; 0.3316 0.1948 0.4335; 0.4900 0.4331 0.4399; 0.3317 0.9548 0.7242; 0.5236 0.2490 0.6665; 0.3543 0.1965 0.9583; 0.4957 0.4195 0.9943; 0.3472 0.5187 0.2032; 0.5042 0.7348 0.2059; 0.3171 0.6664 0.4355; 0.5284 0.9044 0.4367; 0.3164 0.5019 0.6713; 0.5375 0.7508 0.6685; 0.3199 0.6647 0.9752; 0.5173 0.8744 0.9295; 0.6706 0.0048 0.2116; 0.8364 0.2658 0.1896; 0.6723 0.1730 0.4373; 0.8399 0.4166 0.4238; 0.6683 0.0079 0.6921; 0.8391 0.2534 0.6874; 0.6600 0.2193 0.9338; 0.8487 0.4257 0.9402; 0.6775 0.5049 0.2039; 0.8169 0.7482 0.2141; 0.6725 0.6605 0.4312; 0.8341 0.9169 0.4512; 0.7007 0.5087 0.6727; 0.8378 0.7535 0.7010; 0.6383 0.6360 0.9259; 0.8470 0.9443 0.9189"}}, "run_times": ["one phase's search with PET-MAD, and its r²SCAN+rVV10 relaxations in our DFT code, 6 runs (96 atoms): 129 to 257 s each on 8 vCPUs (AMD EPYC).", "one route's r²SCAN+rVV10 relaxations and elastic bands in our DFT code, with starts and steps from PET-MAD (96 atoms): 743 s on 8 vCPUs (AMD EPYC).", "r²SCAN+rVV10 single points in our DFT code, with a search for lower electronic states and Bader charges (96 atoms): 313 s on 16 vCPUs (AMD EPYC).", "the phases, bands and saddle relaxed again in r²SCAN, in our DFT code, with steps from PET-MAD (96 atoms): 517 s on 8 vCPUs (AMD EPYC).", "r²SCAN single points in our DFT code, with a search for lower electronic states (96 atoms): 64 s on 16 vCPUs (AMD EPYC).", "the phases, bands and saddle relaxed again in PBEsol, in our DFT code, with steps from PET-MAD (96 atoms): 493 s on 8 vCPUs (AMD EPYC).", "PBEsol single points in our DFT code, with a search for lower electronic states (96 atoms): 39 s on 16 vCPUs (AMD EPYC).", "the phases, bands and saddle relaxed again in LDA, in our DFT code, with steps from PET-MAD (96 atoms): 484 s on 8 vCPUs (AMD EPYC).", "LDA single points in our DFT code, with a search for lower electronic states (96 atoms): 129 s on 16 vCPUs (Intel Xeon).", "HSE06 single points in our DFT code, with a search for lower electronic states (96 atoms): 35 s on one H200."]}